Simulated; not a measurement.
{"molecule": "SbOCl3", "what": "The cross section and rate for the ionisation of trichlorooxoantimony by electrons, with its polarisability, in the gas", "formula": "Cl3OSb", "about": "Each species is calculated as one molecule in vacuum, in its lowest form found. Molecules are chosen to fill series, and some have never been made.", "series": ["The ions of MOCl3, in the gas", "The ions of Sb(O)X3, in the gas", "The ions of SbOClₙ, in the gas"], "method": {"structure": "The lowest form found of the neutral, a singlet, from starts that the learned potential OrbMol-v2 proposed. It was relaxed in ωB97X-D3(BJ), in PySCF.", "cross_section": "The binary-encounter-Bethe (BEB) model of Kim and Rudd (Phys. Rev. A 50, 3954), a formula with no fitted constant, on the binding and kinetic energies of Hartree–Fock orbitals from PySCF 2.15.1. Those are in def2-TZVP. The level with the largest share (96%) of the orbital that ωB97X-D3(BJ)'s ion lacks is moved to ωB97M-V's vertical ionisation energy, as is any that lies above that, and the others keep Hartree–Fock's energies, which are often too deep. The rates depend strongly on those levels, so they're rougher than the peak. It's the total over all the ions that a collision gives, but leaves out excitation followed by autoionisation. Orbitals of like energies are listed together. Atoms beyond Ne have that basis uncontracted, and SBKJC core potentials, after Huo and Kim (Chem. Phys. Lett. 319, 576). Ionisation from those cores is left out.", "on_G₀W₀'s_levels": "The same sum, on ωB97X-D3(BJ)'s orbitals in that basis, with their binding energies from PySCF's G₀W₀ (density-fitted, by analytic continuation), and with no level moved. Each estimates a band of the photoelectron spectrum, without spin–orbit coupling, though beyond about 20 eV a real band often breaks up into satellites. Levels that DFT puts deeper than 40 eV only keep DFT's energies, and are marked so. A level's make-up is Löwdin's, in the free atoms' orbitals.", "dipole_and_polarisability": "ωB97M-V without its VV10 term, in PySCF, with all electrons in x2c-TZVPPall and diffuse functions. The polarisability is the electronic part alone, from the dipole in small static fields."}, "checks_against_measurements": ["On 13 measured peak cross sections of main-group molecules (etchants, CO2 and halides of Si, Ga, Ge and Sn), BEB on Hartree–Fock's levels is off by a mean of 1.54 Å² (20.6%), and it misses the limits that were set beforehand (20% in values, 50% in their differences, and 85% of those with the right sign). Its mean signed error is -9.8%, and its largest is 3.71 Å². Its differences between related molecules are 38% off, and 10 of the 11 that are clearly not zero have the right sign. On those 13, BEB on G₀W₀'s levels is off by 22.7%, and misses the limits too. On 7 more (alcohols, oxides of nitrogen and C2H2), which are too few to judge, the two are off by 12.5% and 20.6%, or 16.1% and 19.5% with a rough value for SiMe4.", "The rates, and the cross sections away from the peak, aren't checked.", "On 240 measured photoelectron bands up to 20 eV, of 50 small closed-shell molecules with no metal (matched in order), G₀W₀ is off by a mean of 0.24 eV (1.6%) and at most 1.0 eV, which passes the limit of 3% that was set beforehand. On 58 measured first bands of closed shells, many with heavy atoms, G₀W₀ is off by a mean of 0.15 eV (1.3%) and at most 0.5 eV, which passes the limit of 3% that was set beforehand. Radicals' aren't checked.", "On 16 measured polarisabilities (of hydrides, halides, three metallocenes and OsO4), ωB97M-V is off by a mean of 0.31 Å³ (3.6%), which passes the limit of 6% that was set beforehand, as do its trends. It had no case like this one, so this counts as unchecked."], "vertical_ionisation_energy_eV": {"ωB97M-V": 10.81, "PBE0-D3(BJ)": 10.73, "r²SCAN-D4": 10.77, "B2GP-PLYP-D3(BJ)": 10.97, "CCSD(T)": 10.99}, "Hartree–Fock_orbitals_[binding_eV,kinetic_eV,electrons]": [[12.9, 53.4, 4, "moved to the ionisation energy"], [13.4, 39.1, 2], [13.7, 24.5, 6], [14.4, 22.9, 4], [15.4, 28.4, 2], [16.4, 22.0, 4], [20.6, 21.0, 2], [30.8, 14.7, 4], [31.7, 17.7, 2], [34.3, 66.7, 2], [559.3, 794.7, 2]], "BEB_cross_section_Å²": {"12 eV": 0.189, "15 eV": 1.1, "20 eV": 4.22, "30 eV": 8.72, "50 eV": 12.5, "70 eV": 13.4, "100 eV": 13.1, "200 eV": 10.4, "500 eV": 6.05, "1000 eV": 3.65}, "its_peak": {"eV": 76, "Å²": 13.4}, "BEB_rate_coefficient_for_Maxwellian_electrons_m³_per_s": {"kT = 2 eV": {"value": 1.7e-16, "with_the_methods'_highest_and_lowest_ionisation_energies": [1.6e-16, 1.8e-16]}, "kT = 3 eV": {"value": 1.8e-15, "with_the_methods'_highest_and_lowest_ionisation_energies": [1.7e-15, 1.8e-15]}, "kT = 5 eV": {"value": 1.4e-14, "with_the_methods'_highest_and_lowest_ionisation_energies": [1.4e-14, 1.4e-14]}, "kT = 10 eV": {"value": 8.5e-14, "with_the_methods'_highest_and_lowest_ionisation_energies": [8.4e-14, 8.5e-14]}}, "on_G₀W₀'s_levels": {"G₀W₀_levels_[binding_eV,kinetic_eV,electrons,make-up]": [[11.2, 54.8, 4, "85% O 2p"], [12.6, 40.3, 2, "54% Cl 3p, 41% O 2p"], [12.9, 24.7, 6, "99% Cl 3p"], [13.5, 22.7, 4, "98% Cl 3p"], [14.3, 30.6, 2, "57% Cl 3p, 22% O 2p"], [15.3, 21.3, 4, "70% Cl 3p"], [19.0, 22.2, 2, "39% Cl 3p, 29% Sb 5s"], [26.2, 14.8, 4, "89% Cl 3s"], [27.0, 28.1, 2, "62% Cl 3s"], [28.8, 55.4, 2, "59% O 2s, 20% Sb 5s"], [522.9, 794.0, 2, "100% O 1s", "DFT's"]], "BEB_cross_section_Å²": {"12 eV": 0.113, "15 eV": 1.52, "20 eV": 5.1, "30 eV": 10.0, "50 eV": 14.0, "70 eV": 14.8, "100 eV": 14.4, "200 eV": 11.3, "500 eV": 6.52, "1000 eV": 3.93}, "its_peak": {"eV": 72, "Å²": 14.8}, "BEB_rate_coefficient_for_Maxwellian_electrons_m³_per_s": {"kT = 2 eV": 2e-16, "kT = 3 eV": 2.2e-15, "kT = 5 eV": 1.7e-14, "kT = 10 eV": 9.8e-14}, "agreement": "Its first level, at 11.20 eV, is 4% above ωB97M-V's vertical ionisation energy. Its peak is 11% above that on Hartree–Fock's levels, and its rate at kT = 3 eV is 21% above theirs."}, "in_ωB97M-V": {"dipole_moment_D": 2.63, "mean_polarisability_Å³": 12.6}, "atoms_in_ωB97X-D3(BJ)_Å": "Sb 0.000 0.000 0.000; O 0.422 -1.731 0.095; Cl 0.018 0.941 -2.071; Cl 1.326 1.437 1.161; Cl -2.068 0.586 0.745", "run_times": ["ωB97X-D3(BJ) relaxations of a neutral species, with its vibrations, and its single points in four functionals and with spin–orbit coupling, and its ions at that structure, its Hartree–Fock orbitals and its dipole in small fields, in PySCF (5 atoms): 522 s on 4 vCPUs (AMD EPYC).", "ωB97X-D3(BJ) single points of a neutral and its cation, with the neutral's Hartree–Fock orbitals and G0W0 levels, in PySCF (5 atoms): 81 s on 4 vCPUs (AMD EPYC)."]}